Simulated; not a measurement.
{"formula": "NbVNi3", "space_group": "Cmcm", "property": "magnetocrystalline anisotropy and orbital moments", "method": {"name": "r²SCAN with spin–orbit coupling, in the projected form, by second variation, summed by tetrahedra", "program": "dft", "known_error": "On 20 ferromagnetic metals in our tests, given their measured structures and orders, it had the measured easy direction for 16 and the anisotropy constant within a factor of two for 10, but another order can reverse its sign. r²SCAN has no unique form for spins that can tilt. On 60 random magnets with small cells, in the DFT code but with smearing, older PAW data and coarser k-meshes, the spin–orbit part in its multicollinear form, which we trust less, differed from the projected form's by a median of 21%, and had the other sign for 6. In the projected form, second variation came within 10% of self-consistent runs for 56 of the 58 of those that had both."}, "notes": ["The anisotropy is for 0 K, and includes the dipolar energy. We haven't tested the orbital moments against measurements.", "An element's sites are numbered as they come in the structure."], "caution": "The crystal's structure or ground state is in some doubt; see the notes after the results.", "structure": {"cell": {"a": 3.698, "b": 13.751, "c": 4.907}, "sites": [["Nb", "4c", 0, 0.2165, 0.25], ["V", "4c", 0, 0.0071, 0.25], ["Ni", "4c", 0, 0.836, 0.25], ["Ni", "8f", 0, 0.4077, 0.5002]], "relaxed_in": "r²SCAN", "starting_structure": "a calculated one from the Alexandria database"}, "values": {"anisotropy_constant_MJ_per_m3": 0.051, "anisotropy_energy_meV_per_magnetic_atom": 0.02, "easy_axis": "b", "hard_axis": "a", "direction_is_clear_of_the_k_point_error": false, "orbital_moments_μB": {"spins along b": {"V": -0.003, "Ni1": 0.003, "Ni2": 0.004}, "spins along c": {"V": 0.001, "Ni1": 0.003, "Ni2": 0.004}}}, "ground_state": {"method": "r²SCAN", "program": "dft", "energy_above_hull_meV_per_atom": 88, "magnetic_order": "antiferromagnetic", "kind_of_order_is_decided_in_this_method": false}, "notes_on_the_results": {"notes": ["In the calculated order, spins are opposed in all of the V–V pairs at 2.46 Å. The real crystal's pattern can be another.", "Spin–orbit coupling is added to the collinear state by second variation. In r²SCAN the spin moments within atomic spheres are V ±0.34, Ni1 ±0.05, Ni2 ±0.06 μB.", "The easiest direction comes out as b. Spins along c cost 0.0200 meV per magnetic atom more, and along a, the hardest, 0.0219. The barrier between the first two is K = 0.051 MJ/m³, to within about 0.038 from the k-points and how they are summed. K is too near its error, so which direction is easier isn't settled.", "In meV per magnetic atom, the energy along c less that along b is made of +0.0092 from spin–orbit coupling in second variation with smearing, +0.0097 from removing the smearing and +0.0011 from the dipolar fields between the atoms (without a sample's shape). Half the change in each element's spin–orbit energy is Nb +0.0054, V −0.0002, Ni +0.0032. That splits what two elements cause together equally between them, and would add up to the first part if second order were exact. The shares leave out what removing the smearing adds, so they are at best a rough guide to which element causes the anisotropy.", "Orbital moments are means over a site's atoms, projected on orthogonalised (Löwdin) atomic orbitals, in second variation, and positive where parallel to the atom's spin.", "The dipolar part is summed over the spin density of the run without spin–orbit coupling. It leaves out each atom's field on itself, taking an atom to be all the points that lie nearest to it. With touching spheres as the atoms, it would be +0.0012 meV per magnetic atom, in place of +0.0011.", "In its projected form, r²SCAN sees the spin density only along the direction that is being tested, so a tilt of the spins away from that direction has no exchange field.", "The finest k-mesh has 10,368 points. The directions' energies are summed on it by tetrahedra, which have no smearing but converge more slowly with the k-mesh. The density, the spin and orbital moments and the elements' shares have a Gaussian smearing of 0.1 eV. The PAW data and the cutoff, of 528 eV, are the defaults of the DFT code.", "The remaining notes are on the crystal's structure and ground state.", "The magnetic order is undecided, since the lowest states are too close to rank with confidence. DFT often gives a metal weak moments that the real one lacks, so this one's may not be real."]}, "run_times": {"this_property": ["r²SCAN single point (10 atoms, 384 k-points, spin-polarised): 42 s on 8 vCPUs (Intel Xeon).", "NumPy and SciPy, dipolar sum over the spin density: 5 s on 8 vCPUs (Intel Xeon).", "r²SCAN single point with force-theorem magnetic anisotropy, continued from the converged state, 2 runs (10 atoms, 384 k-points, spin-polarised): 5.8 min (3,072-point k-mesh for the non-self-consistent bands) and 15 min (10,368-point k-mesh for the non-self-consistent bands) on 8 vCPUs (Intel Xeon).", "Together these used 2.9 vCPU-hours."]}}